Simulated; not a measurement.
{"formula": "Sr2CoZnN", "space_group": "P4/mmm", "property": "Bader charges", "method": {"name": "r²SCAN, with Bader's analysis of the density", "program": "our DFT code", "known_error": "In our tests on over 100 crystals, our DFT code's and VASP's mean charges of an element differed by 0.01 e in the median, and by about 0.3 e at most, in perchlorates, where our DFT code's match a calculation with all the electrons."}, "notes": ["A Bader charge is not an oxidation state: in a salt it's usually smaller, and in an alloy it also counts how the atoms share the space.", "Our own script averages the atoms' charges, and gives any maximum of the density on a bond between two like atoms of a non-metal or metalloid to those atoms.", "Electrons between the atoms, as in an electride, count as an atom's unless the density has a maximum there.", "The remaining notes are on the crystal's structure and ground state.", "r²SCAN can give a metal moments that are too large, or that the real one lacks, and can choose the wrong order.", "r²SCAN puts the magnetic metals Cr, Fe and Co too low in energy beside many of their compounds, so this crystal's energy above the hull may be too high."], "structure": {"cell": {"a": 5.444, "c": 3.571}, "sites": [["Sr", "2e", 0, 0.5, 0.5], ["Co", "1a", 0, 0, 0], ["Zn", "1c", 0.5, 0.5, 0], ["N", "1b", 0, 0, 0.5]], "relaxed_in": "r²SCAN", "starting_structure": "a calculated one from the Alexandria database"}, "values": {"mean_charges_e": {"Sr": 1.29, "Co": 0.03, "Zn": -1.07, "N": -1.54}, "mean_basin_volumes_Å3": {"Sr": 19.5, "Co": 20.2, "Zn": 31.9, "N": 14.8}}, "ground_state": {"method": "r²SCAN", "program": "our DFT code", "energy_above_hull_meV_per_atom": 89, "magnetic_order": "antiferromagnetic"}, "run_times": {"this_property": ["Our DFT code, r²SCAN single point with Bader charges (10 atoms, 512 k-points, spin-polarised): 18 s on 16 vCPUs (AMD EPYC)."]}}